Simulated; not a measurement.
{"formula": "Rb4Ca3Br10", "space_group": "I4/mmm", "property": "band gap", "method": {"name": "HSE06, without phonons or spin–orbit coupling, but for the values that name the coupling", "program": "dft"}, "notes": ["Coordinates of k are in the reciprocal axes of the conventional cell."], "structure": {"cell": {"a": 5.613, "c": 39.38}, "sites": [["Rb", "4e", 0, 0, 0.3002], ["Rb", "4e", 0, 0, 0.431], ["Ca", "2a", 0, 0, 0], ["Ca", "4e", 0, 0, 0.1442], ["Br", "4c", 0, 0.5, 0], ["Br", "4e", 0, 0, 0.0715], ["Br", "4e", 0, 0, 0.2154], ["Br", "8g", 0, 0.5, 0.14]], "relaxed_in": "r²SCAN+rVV10", "starting_structure": "a calculated one from the Alexandria database"}, "values": {"band_gap_eV": 5.33, "gap_type": "indirect", "valence_top_at": "zone-boundary point k = (0.5, 0.5, 0)", "conduction_bottom_at": "Γ", "least_direct_gap_eV": 5.57, "least_direct_gap_at": "Γ", "band_gap_with_spin_orbit_eV": 5.25}, "ground_state": {"method": "r²SCAN+rVV10", "program": "dft", "energy_above_hull_meV_per_atom": 36, "band_gap_eV": 4.76, "magnetic_order": "none"}, "notes_on_the_results": {"notes": ["The gap with spin–orbit coupling is HSE06's, less the 0.08 eV that the coupling takes from the gap in r²SCAN on this structure."], "on_the_method": {"known_error": "In our tests on ten ionic halides to which it gave 4 to 6 eV, HSE06 was 1.1 to 2.6 eV narrower than the measured band gap."}}, "run_times": {"this_property": ["HSE06 single point with band energies (17 atoms, 25 k-points, bands at 4 k-points): 17 s on 16 vCPUs (AMD EPYC).", "r²SCAN single point, 2 runs (17 atoms): 14 s (25 k-points) and 34 s (81 k-points) on 4 vCPUs (Intel Xeon).", "r²SCAN single point with band energies (17 atoms, 25 k-points, bands at 30 k-points): 9 s on 16 vCPUs (Intel Xeon).", "r²SCAN single point with band energies (17 atoms, 25 k-points, bands at 12 k-points): 26 s on 4 vCPUs (Intel Xeon).", "r²SCAN+SOC single point with band energies (17 atoms, 25 k-points, with a search for the band edges over many further k-points): 20 s on 16 vCPUs (Intel Xeon).", "Together these used 17 vCPU-minutes.", "Of these, the runs added for a study of the band edges with spin–orbit coupling (methods run: r²SCAN, r²SCAN+SOC) used 13 vCPU-minutes.", "A calculation may also rest on runs that weren't added for it."]}}